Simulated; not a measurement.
{"formula": "La6RuSn2", "space_group": "P-62m", "property": "magnetic ground state among collinear orders", "method": {"name": "r²SCAN", "program": "dft", "known_error": "On metals with no moment on V to Ni or in an f shell in our tests, it told rightly whether a magnet has a net moment or is an antiferromagnet in 4 of 7, gave moments to 7 of 18 that have no magnetic order, and made weak magnets' moments several times too large. Its competing phases and elements may have used any of our builds. Put on one zero, their energies agreed within 0.13 meV per atom in nine of ten, but about one magnetic run in fifty ended in another state."}, "notes": ["The moments are spins alone, and a site's is that within a sphere whose radius is about 0.4 of its atom's shortest bond.", "A label such as La1 counts that element's sites, in the structure's order.", "The polarisation is averaged over about 0.1 eV.", "The values leave out spin–orbit coupling.", "This is the lowest state found from eight collinear starts.", "r²SCAN can give a metal moments that are too large, or that the real one lacks, and can choose the wrong order."], "caution": "Some of these results are doubtful; see the notes after them.", "values": {"magnetic_order": "ferromagnetic", "kind_of_order_is_decided_in_this_method": false, "net_moment_μB_per_formula_unit": 1.2, "magnetisation_T": 0.049, "site_moments_μB": {"La1": 0.12, "La2": 0.04, "Ru": 0.05, "Sn": -0.03}, "spin_polarisation_at_fermi_level_percent": 25}, "structure": {"cell": {"a": 8.46, "c": 4.559}, "sites": [["La", "3f", 0.4183, 0, 0], ["La", "3g", 0.774, 0, 0.5], ["Ru", "1a", 0, 0, 0], ["Sn", "2d", "1/3", "2/3", 0.5]], "relaxed_in": "r²SCAN", "starting_structure": "a calculated one from the Alexandria database"}, "ground_state": {"method": "r²SCAN", "program": "dft", "energy_above_hull_meV_per_atom": 58}, "notes_on_the_results": {"notes": ["Its moments are too faint for the states to be ranked, so the kind of order isn't decided.", "Its states at the Fermi level have no value with spin–orbit coupling, since the ground state and the further runs with it and without it don't all have the same net moment, which may or may not be the coupling's doing."]}}